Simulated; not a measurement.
{"formula": "Nb2FePdSn2", "space_group": "I-42d", "property": "refractive index and optical absorption", "method": {"name": "r²SCAN by independent particles, moved to HSE06's gap, without excitons, local fields, phonons or spin–orbit coupling", "program": "dft", "known_error": "In our tests on 54 crystals with direct gaps over 1.2 eV, it missed the refractive index measured below the gap by 3% on average, while Abbe numbers were about a quarter too high, and absorption near the edge was often only half the measured."}, "notes": ["The onsets share the error of HSE06's gap. In our tests on eight compounds of Cr, Fe, Co or Ni without moments, HSE06's gap was always wider than the measured one, by 0.5 to 2.3 eV, about as much as it lay above plain r²SCAN's.", "The remaining notes are on the crystal's structure and ground state.", "r²SCAN puts the magnetic metals Cr, Fe and Co too low in energy beside many of their compounds, so one that has been made can seem unstable, most of all where that element is among its competing phases.", "In an intermetallic compound, boride, carbide or silicide of a transition metal, the gap in r²SCAN can be too wide as well as too narrow."], "structure": {"cell": {"a": 6.101, "c": 12.091}, "sites": [["Nb", "8d", 0.2289, 0.25, 0.125], ["Fe", "4a", 0, 0, 0], ["Pd", "4b", 0, 0, 0.5], ["Sn", "8d", 0.7554, 0.25, 0.125]], "relaxed_in": "r²SCAN", "starting_structure": "a calculated one from the Open Quantum Materials Database"}, "values": {"refractive_index_at_long_wavelengths": 4.68, "electronic_permittivity": 21.9, "refractive_index_at_589_nm": 6.66, "refractive_index_at_589_nm_by_polarisation": {"across c": 6.17, "along c": 7.54}, "birefringence_at_long_wavelengths": 0.021, "birefringence_at_589_nm": 1.37, "abbe_number": null, "onset_of_direct_absorption_at_1_per_μm_eV": 1.63, "onset_above_band_gap_eV": 0.79, "onset_of_direct_absorption_at_10_per_μm_eV": 1.7, "direct_absorption_at_589_nm_per_μm": 76, "efficiency_of_an_ideal_solar_cell_0.5_μm_thick_by_direct_absorption_percent": 12.9}, "ground_state": {"method": "r²SCAN", "program": "dft", "energy_above_hull_meV_per_atom": 48, "magnetic_order": "none"}, "notes_on_the_results": {"notes": ["Every transition is moved up by 0.38 eV, which makes the least direct gap 1.19 eV, as in HSE06. The band gap in HSE06 is 0.83 eV, and without phonons nothing is absorbed between the two.", "The transition across r²SCAN's least direct gap, at Γ, is weak: its Kane energy 2|p|²/m is 0.08 eV, as a mean over polarisations (0.00 across c and 0.23 along c). The first transition at that point whose mean Kane energy is 1 eV or more lies 0.63 eV higher.", "Direct absorption that is under 1 per μm, but can still matter in a thick piece, begins at the least direct gap of 1.19 eV.", "Up to 8 eV, the mean ε₂, smoothed, has a peak of 43 at 2.1 eV.", "Light of 589 nm lies above the direct gap, so the index there is the real part of a complex one, which we haven't tested and which can change fast with the wavelength. The mean index doesn't rise from 656 nm to 486, where it is 7.37 and 4.29, so it has no Abbe number.", "Sunlight (AM1.5G) offers 52.7 mA/cm² above the band gap of 0.83 eV, of which a film 500 nm thick on a mirror, with no reflection at its front, absorbs 26.5 by direct transitions. With only the radiative loss of a perfect absorber with that gap, a film's efficiency would be 12.9%. With so indirect a gap a real film also absorbs with a phonon's help, as silicon does, and could be far more efficient."]}, "run_times": {"this_property": ["HSE06 single point with band energies (12 atoms, 75 k-points, bands at 7 k-points): 77 s on 16 vCPUs (AMD EPYC).", "r²SCAN single point with independent-particle optics, 2 runs (12 atoms, 147 k-points): 33 s (1 k-point for the optics, 57 empty bands) and 9.4 min (85 empty bands) on 4 vCPUs (AMD EPYC).", "Together these used 60 vCPU-minutes."]}}